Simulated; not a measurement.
{"material": "amorphous SiO₂/largely crystalline HfO₂ with an oxide layer of 50% Na and 50% Ti", "family": "dipole layers between amorphous silica and largely crystalline hafnia", "design": {"dopant": "Ti", "codopant": "Na", "share": 50}, "added_cations_1e14_per_cm2": {"Na": 3.63, "Ti": 3.63}, "method": "Learned potentials made this structure. NEP89 quenched the two films, and PET-MAD relaxed them, and then, with every mass set to 25 u, melted the middle of the stack at 5000 K, held it at 3200 K for 4.5 ps, cooled it to 1400 K in 9 ps and then to 100 K, and relaxed it. r²SCAN at 500 eV (PAW, Γ point, dipole correction) then relaxed it for up to 12 steps, towards 0.12 eV/Å. Atoms tagged 0 stayed where the potentials put them, and those tagged 2 moved as one body. The undoped stacks' and crystalline oxides' values were calculated beforehand in the DFT code, with the same PAW files. A threshold shift is the vacuum step of a blank, which is the same stack with a layer of HfO₂, less this stack's.", "check_against_measurements": "This method missed its check: for six elements, differences between mean shifts were 0.32 V off, where 0.25 was allowed and predicting no change gives 0.44. That supports a large change's direction, and not its size. The other quantities are unchecked. No measured shift was compared for Na. Measured with Ti alone, in other stacks: about +0.25 V for 1 nm of its oxide (Maeng et al., Applied Physics Letters 96, 082905, 2010).", "limits": "There is no silicon channel, gate metal or fixed charge, and the layer was put at the interface by hand. The potentials have no explicit long-range electrostatics. PET-MAD's energies favour large dipoles more than r²SCAN's do, so it probably exaggerates differences between layers. The slab's free faces can set its gap. The melt's height is fixed by an assumed volume for each oxide, which the added thickness mostly repeats.", "note": "This is one small glass. Its step scatters from glass to glass by 0.6 to 1.2 V, depending on the layer, so only the mean of many is a prediction. A state's shares are as the DFT code divides it among the atoms, and another division would give other shares.", "zero_of_the_shifts": "The blank only adds HfO₂ to HfO₂, which should shift nothing, yet its vacuum step lies 0.26 ± 0.05 V from that of the stack with no layer, for an unknown cause. So the zero of these shifts is unsure by about that much, and those from the blank were mostly more negative than the measured ones.", "threshold_shift_of_all_cells_V": {"mean": -0.97, "standard_error": 0.075, "cells": 127, "mean_from_the_stack_with_no_layer": -0.704}, "r2SCAN": {"vacuum_step_hafnia_less_silica_eV": 0.259, "slab_gap_eV": 3.483, "highest_filled_state_shares": {"O": 0.93, "Si": 0.0, "Hf": 0.04, "Ti": 0.03, "Na": 0.0}, "lowest_empty_state_shares": {"O": 0.21, "Si": 0.01, "Hf": 0.02, "Ti": 0.76, "Na": 0.01}, "threshold_shift_V": -1.885, "largest_force_left_eV_per_angstrom": 0.092, "dopants": {"Na": {"effective_coordination_number": 3.87, "oxygen_bond_angstrom": 2.3, "share_of_its_oxygens_on_Si": 0.64, "share_of_its_oxygens_on_Hf": 0.29}, "Ti": {"effective_coordination_number": 4.03, "oxygen_bond_angstrom": 1.831, "share_of_its_oxygens_on_Si": 0.27, "share_of_its_oxygens_on_Hf": 0.47}}, "Si_O_Si_bridges": 44, "oxygens_on_one_Si": 8, "O_O_bonds": 0}, "structure_from_the_learned_potentials": {"cell_angstrom": [10.5, 10.5, 29.0], "elements": "O O O Si O Si Si Si O O O O O O Si O Si Si O O O O O O Si O Si O O Si Si Si O Si O O O Si Si O O O O O O O O Si O O O Si O Si O O O O O O Si O Si O Si O Si O Si O Si O O O O O O O Hf O O O O O O Hf Hf Hf O Hf O Hf O O Hf O O O O O O O O O O Hf O O Hf O O O O Hf O Hf Hf O O O O Hf O Hf O O Hf O O O Hf Hf O O Hf Hf Hf Hf O Hf Hf O O Hf Ti O O Ti Na O O Na O O O Na O O Ti O Ti Na", "tags": "101000111111111001111000110001010101111100111011101011100000001001110000112112112122122211111222121211211222112211112222212112211111212222212221111111111111111111", "positions_angstrom": [[5.174, 7.576, 11.611], [4.009, 0.845, 6.017], [10.286, 2.99, 10.651], [4.506, 9.771, 6.132], [3.148, 3.468, 6.484], [2.521, 4.906, 7.081], [3.349, 4.884, 10.015], [9.018, 2.949, 9.579], [4.501, 9.883, 12.367], [10.319, 5.411, 11.484], [1.45, 1.971, 14.926], [8.317, 0.934, 11.89], [2.315, 5.823, 10.81], [0.916, 8.432, 15.272], [5.611, 2.346, 14.496], [4.399, 2.02, 8.377], [7.486, 9.611, 6.324], [3.757, 1.964, 9.88], [4.082, 1.977, 14.055], [2.916, 0.571, 10.234], [7.127, 9.196, 12.289], [7.993, 0.663, 6.182], [10.472, 0.589, 6.567], [8.596, 8.468, 5.909], [5.686, 9.114, 11.587], [7.269, 6.142, 10.871], [9.773, 7.464, 6.465], [3.448, 8.718, 5.421], [9.188, 4.302, 8.594], [3.59, 0.576, 11.754], [3.411, 1.947, 7.08], [10.324, 3.871, 12.084], [0.634, 7.739, 5.576], [7.763, 2.445, 12.101], [2.069, 1.305, 7.738], [2.353, 0.734, 12.776], [1.23, 7.176, 12.849], [8.547, 9.822, 11.808], [1.017, 6.541, 11.407], [7.681, 2.969, 10.52], [2.666, 6.396, 6.373], [0.243, 10.16, 8.962], [8.886, 9.141, 10.317], [2.921, 3.331, 10.163], [2.973, 10.411, 15.268], [9.349, 5.873, 6.392], [5.811, 9.772, 10.099], [2.702, 1.169, 14.313], [0.525, 7.693, 10.36], [8.902, 1.745, 8.46], [4.65, 1.77, 11.249], [9.834, 4.478, 7.106], [4.832, 5.23, 10.504], [1.22, 3.578, 14.944], [0.93, 3.854, 13.275], [1.863, 9.152, 7.261], [10.144, 7.732, 8.042], [6.03, 9.548, 5.551], [9.42, 3.087, 6.301], [0.948, 4.583, 7.255], [9.185, 1.55, 6.86], [3.348, 5.159, 8.438], [5.818, 6.53, 10.477], [7.209, 9.273, 7.886], [2.166, 7.961, 6.147], [6.525, 2.626, 13.126], [10.196, 8.723, 9.426], [8.887, 3.47, 12.751], [1.078, 0.036, 7.622], [4.611, 9.432, 7.73], [5.838, 8.989, 8.684], [5.655, 7.423, 9.073], [0.569, 2.534, 17.908], [6.517, 6.936, 17.554], [1.72, 4.325, 23.527], [5.62, 2.551, 17.968], [3.494, 7.744, 16.123], [4.159, 0.816, 23.577], [9.628, 1.089, 18.227], [5.411, 3.583, 15.506], [1.755, 2.578, 21.57], [8.61, 2.999, 18.331], [1.719, 0.825, 23.523], [6.972, 7.819, 23.528], [0.557, 0.686, 19.807], [5.597, 4.319, 22.054], [0.348, 4.321, 22.051], [8.265, 6.068, 23.151], [0.683, 4.246, 19.855], [6.978, 2.603, 19.434], [6.539, 6.285, 14.798], [2.274, 5.757, 19.46], [3.949, 5.744, 17.824], [4.162, 4.318, 23.578], [5.596, 0.817, 22.054], [9.409, 0.821, 23.579], [3.54, 9.546, 17.889], [1.757, 9.569, 21.569], [8.358, 7.878, 19.783], [9.412, 4.32, 23.577], [0.997, 9.154, 17.766], [0.62, 7.891, 19.988], [9.728, 2.572, 21.761], [6.225, 1.026, 15.212], [8.856, 9.532, 18.037], [8.263, 9.568, 23.153], [9.733, 9.573, 21.764], [4.48, 2.568, 21.764], [7.298, 9.578, 19.455], [3.207, 3.979, 19.308], [7.007, 6.07, 21.568], [9.731, 6.07, 21.758], [3.154, 7.623, 19.457], [4.094, 3.839, 17.014], [5.776, 7.934, 19.823], [10.12, 4.418, 17.866], [8.262, 2.57, 23.154], [4.481, 9.567, 21.761], [7.008, 9.564, 21.57], [6.971, 4.322, 23.524], [1.721, 7.818, 23.521], [4.537, 0.813, 18.311], [1.758, 6.066, 21.565], [9.865, 7.712, 18.361], [0.029, 4.208, 15.825], [4.482, 6.067, 21.761], [0.346, 0.823, 22.054], [5.785, 0.817, 19.945], [3.115, 0.743, 19.75], [6.217, 4.428, 19.896], [2.048, 9.41, 19.492], [1.929, 2.43, 19.388], [9.413, 7.818, 23.574], [8.243, 0.896, 19.67], [0.348, 7.819, 22.049], [5.6, 7.817, 22.054], [3.012, 6.067, 23.15], [3.011, 2.569, 23.152], [4.161, 7.817, 23.578], [7.129, 6.241, 19.428], [3.013, 9.566, 23.152], [7.005, 2.568, 21.571], [6.968, 0.818, 23.524], [4.604, 7.626, 17.923], [10.399, 8.086, 13.819], [3.161, 2.102, 17.525], [9.09, 7.002, 14.152], [7.348, 10.483, 16.215], [1.567, 6.24, 15.833], [2.6, 4.221, 15.578], [8.914, 5.593, 18.987], [7.664, 5.571, 13.006], [8.801, 0.995, 16.388], [9.226, 6.66, 16.769], [7.524, 8.931, 15.383], [8.976, 6.203, 9.713], [9.762, 9.459, 12.778], [6.176, 10.025, 17.713], [7.73, 7.121, 15.688], [0.975, 6.047, 17.993], [2.301, 9.093, 16.298], [4.703, 7.385, 14.112]]}, "structure_after_r2SCAN": {"cell_angstrom": [10.5, 10.5, 29.0], "elements": "O O O Si O Si Si Si O O O O O O Si O Si Si O O O O O O Si O Si O O Si Si Si O Si O O O Si Si O O O O O O O O Si O O O Si O Si O O O O O O Si O Si O Si O Si O Si O Si O O O O O O O Hf O O O O O O Hf Hf Hf O Hf O Hf O O Hf O O O O O O O O O O Hf O O Hf O O O O Hf O Hf Hf O O O O Hf O Hf O O Hf O O O Hf Hf O O Hf Hf Hf Hf O Hf Hf O O Hf Ti O O Ti Na O O Na O O O Na O O Ti O Ti Na", "tags": "101000111111111001111000110001010101111100111011101011100000001001110000112112112122122211111222121211211222112211112222212112211111212222212221111111111111111111", "positions_angstrom": [[5.209, 7.552, 11.611], [4.009, 0.845, 6.017], [10.367, 2.972, 10.57], [4.506, 9.771, 6.132], [3.148, 3.468, 6.484], [2.521, 4.906, 7.081], [3.381, 4.873, 10.011], [9.061, 2.952, 9.558], [4.513, 9.87, 12.344], [10.365, 5.4, 11.435], [1.567, 2.042, 14.867], [8.311, 0.938, 11.76], [2.36, 5.833, 10.784], [1.016, 8.546, 15.134], [5.697, 2.425, 14.38], [4.399, 2.02, 8.377], [7.486, 9.611, 6.324], [3.767, 1.96, 9.874], [4.165, 2.082, 13.922], [2.942, 0.557, 10.202], [7.162, 9.201, 12.266], [7.993, 0.663, 6.182], [10.472, 0.589, 6.567], [8.596, 8.468, 5.909], [5.71, 9.096, 11.597], [7.301, 6.133, 10.835], [9.773, 7.464, 6.465], [3.448, 8.718, 5.421], [9.188, 4.302, 8.594], [3.628, 0.566, 11.718], [3.411, 1.947, 7.08], [10.437, 3.843, 12.005], [0.634, 7.739, 5.576], [7.842, 2.462, 12.04], [2.069, 1.305, 7.738], [2.394, 0.788, 12.722], [1.329, 7.195, 12.797], [8.559, 9.834, 11.734], [1.056, 6.539, 11.378], [7.739, 3.042, 10.492], [2.666, 6.396, 6.373], [0.243, 10.16, 8.962], [8.859, 9.102, 10.258], [2.935, 3.327, 10.162], [3.158, 10.493, 15.14], [9.349, 5.873, 6.392], [5.818, 9.757, 10.101], [2.812, 1.256, 14.231], [0.547, 7.691, 10.336], [8.902, 1.745, 8.46], [4.689, 1.757, 11.21], [9.834, 4.478, 7.106], [4.867, 5.214, 10.486], [1.378, 3.652, 14.808], [1.104, 3.852, 13.123], [1.863, 9.152, 7.261], [10.144, 7.732, 8.042], [6.03, 9.548, 5.551], [9.42, 3.087, 6.301], [0.948, 4.583, 7.255], [9.185, 1.55, 6.86], [3.348, 5.159, 8.438], [5.845, 6.521, 10.466], [7.209, 9.273, 7.886], [2.166, 7.961, 6.147], [6.598, 2.707, 13.017], [10.201, 8.719, 9.418], [9.029, 3.405, 12.704], [1.078, 0.036, 7.622], [4.611, 9.432, 7.73], [5.838, 8.989, 8.684], [5.655, 7.423, 9.073], [0.76, 2.62, 17.664], [6.724, 7.048, 17.314], [1.952, 4.415, 23.279], [5.794, 2.653, 17.761], [3.629, 7.776, 15.914], [4.391, 0.906, 23.329], [9.826, 1.172, 17.966], [5.541, 3.699, 15.336], [1.987, 2.668, 21.323], [8.806, 3.084, 18.087], [1.951, 0.915, 23.276], [7.204, 7.91, 23.28], [0.775, 0.776, 19.557], [5.829, 4.409, 21.806], [0.58, 4.412, 21.804], [8.497, 6.158, 22.904], [0.9, 4.34, 19.606], [7.187, 2.687, 19.196], [6.722, 6.308, 14.624], [2.469, 5.873, 19.214], [4.172, 5.858, 17.638], [4.394, 4.408, 23.33], [5.828, 0.907, 21.807], [9.642, 0.911, 23.332], [3.742, 9.62, 17.661], [1.989, 9.66, 21.322], [8.572, 7.964, 19.541], [9.644, 4.41, 23.33], [1.189, 9.281, 17.56], [0.846, 7.969, 19.74], [9.96, 2.663, 21.514], [6.294, 1.098, 15.087], [9.061, 9.622, 17.791], [8.495, 9.658, 22.905], [9.965, 9.663, 21.516], [4.712, 2.658, 21.516], [7.519, 9.668, 19.219], [3.394, 4.066, 19.015], [7.239, 6.161, 21.321], [9.963, 6.16, 21.51], [3.369, 7.728, 19.245], [4.254, 3.931, 16.878], [5.994, 8.018, 19.578], [10.304, 4.507, 17.67], [8.494, 2.66, 22.907], [4.714, 9.657, 21.514], [7.24, 9.654, 21.323], [7.203, 4.412, 23.277], [1.953, 7.909, 23.273], [4.742, 0.894, 18.068], [1.99, 6.157, 21.318], [10.074, 7.81, 18.128], [0.167, 4.318, 15.62], [4.714, 6.158, 21.514], [0.578, 0.914, 21.806], [6.008, 0.895, 19.69], [3.342, 0.84, 19.515], [6.431, 4.517, 19.649], [2.264, 9.516, 19.269], [2.124, 2.504, 19.141], [9.645, 7.908, 23.326], [8.463, 0.984, 19.418], [0.581, 7.909, 21.802], [5.832, 7.907, 21.807], [3.245, 6.157, 22.902], [3.244, 2.66, 22.905], [4.394, 7.907, 23.33], [7.337, 6.326, 19.2], [3.245, 9.656, 22.904], [7.237, 2.658, 21.324], [7.201, 0.909, 23.277], [4.795, 7.736, 17.72], [10.49, 8.185, 13.697], [3.343, 2.165, 17.284], [9.237, 7.05, 13.971], [7.513, 10.551, 16.0], [1.616, 6.332, 15.556], [2.752, 4.331, 15.4], [9.114, 5.673, 18.783], [7.878, 5.552, 12.914], [8.949, 1.086, 16.148], [9.393, 6.752, 16.564], [7.732, 9.01, 15.158], [9.012, 6.213, 9.703], [9.84, 9.541, 12.633], [6.368, 10.075, 17.489], [7.851, 7.193, 15.552], [1.176, 6.159, 17.745], [2.47, 9.142, 16.105], [4.666, 6.842, 13.986]]}, "run_times": ["melt and quench of 2 cells with the learned potential PET-MAD, 64 runs (162 atoms): 1,758 to 5,861 s each on 4 vCPUs (AMD EPYC, Intel Xeon).", "r²SCAN relaxation, 127 runs (162 atoms): 90 to 885 s each on 16 vCPUs (AMD EPYC, Intel Xeon).", "HSE06 single point, 4 runs (162 atoms): 445 to 780 s each on 16 vCPUs (AMD EPYC, Intel Xeon)."]}